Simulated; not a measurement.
{"property": "adsorption energy", "adsorbate": "C2H4", "adsorbate_name": "ethylene", "adsorbate_formula": "C2H4", "surface": "bare Cu(111)", "series": ["Adsorption of the C2 hydrocarbons on bare Cu(111), changing the order of the C–C bond", "Adsorption of C2H4 on the close-packed faces of bare metals, changing the metal", "Adsorption of C2H4 on the metals, nitrides and oxides that meet in selective deposition, changing the surface"], "definition": "The energy of the slab with one adsorbate, less those of the relaxed clean slab and the free adsorbate, so that a negative one means binding. It has no zero-point, thermal or spin–orbit term.", "method": "Plane-wave PAW DFT, with a dipole correction and Gaussian smearing of 0.2 eV, extrapolated to none. r²SCAN+rVV10 relaxed the slabs at a cutoff of 570 eV with a shifted 2×2 mesh, and their energies are single points with a shifted 4×4 mesh. rev-vdW-DF2, vdW-DF2 and RPBE each relaxed the lowest structure and its references again, with no search of its own (so a looser form may be lower in it) and with the slab scaled to its own lattice, at 510 eV (570 for vdW-DF2). The free adsorbate is in a box, at Γ with 0.01 eV of smearing. The DFT code's cutoffs are the middle of a smooth edge, and its single points have its search for lower electronic states. The slab's runs have no spin.", "slab": "The slab was cut from the bulk crystal, with 4 atomic layers. The lowest 2 are held at the bulk's places. Its cell has 64 Cu, and one adsorbate on one side, which is 1.14 per nm².", "search": "The learned potential PET-MAD with D3 and another learned potential proposed poses from 208 starts and 48 further moves. DFT took a few steps in 9 trials, and went on to relax 3. The search was for the whole molecule, and didn't look for its reactions, whose products may lie much lower. Starts were put in contact, so a barrier may lie between the gas and a structure here.", "known_errors": "Against 16 measured energies of NH₃ and small organic molecules on Cu, Ag, Au and Pt, r²SCAN+rVV10 failed our check. It missed them by 0.22 eV on average (31% of their mean), always binding too strongly, and changes between like cases by 0.22 eV (42%). The other methods' errors in the energies were 11% in rev-vdW-DF2, 34% in vdW-DF2 and 55% in RPBE (4 cases). Against the RPA on its own structures, on Cu, Ru, Mo and TiN, r²SCAN+rVV10 bound molecules more strongly by 0.42 eV on average (44%, in 38 cases), and atoms and radicals by 0.45 eV (12%, in 17). rev-vdW-DF2 did so by 21% and 13%. In 70 random cases, two searches that were at least as thorough as this one differed by over 0.05 eV in five (by up to 1.2 eV, or about 50%), and in a sixth only one of them found a minimum with the molecule whole. So a lower structure is missed in a few per cent or more. In 25 cases, 1.3 to 2 times the area moved the energy by 0.02 eV on average (1%), and 0.19 at most. On ten metallic faces two more held layers moved CO's and O's energies by 0.06 eV on average (2%), and by 0.13 at most.", "adsorption_energy_eV": {"r²SCAN+rVV10": -0.63, "rev-vdW-DF2": -0.43, "vdW-DF2": -0.22, "RPBE": 0.14}, "agreement": "The functionals disagree on the sign, which is negative only in r²SCAN+rVV10, rev-vdW-DF2 and vdW-DF2. They span 0.77 eV, or 122% of r²SCAN+rVV10's value.", "in_r²SCAN+rVV10": {"geometry": {"about": "A bond here is a distance within 0.4 Å of the sum of two covalent radii, or 0.3 Å with H.", "binding": "2 of its C are each bonded to 1 Cu of the surface.", "bonds_to_the_surface": {"adsorbate C (which had bonds to 1 C and 2 H) to surface Cu": {"ang": [2.19, 2.19], "bond_index_ICOBI": [0.2, 0.2]}}, "height_of_its_lowest_C_over_the_outermost_Cu_ang": 2.26, "its_most_changed_bonds_free_and_adsorbed_ang": {"C–C": [[1.325, 1.377]], "C–H": [[1.083, 1.085], [1.083, 1.085], [1.084, 1.085], [1.084, 1.085]]}, "largest_move_in_the_slab_but_for_H_ang": {"Cu": 0.19}, "shortest_distance_to_its_periodic_images_ang": 7.01}, "parts_of_the_energy_eV": {"straining_the_slab": 0.09, "straining_the_adsorbate": 0.2, "joining_the_two_in_those_shapes": -0.92}, "rVV10's_term_within_the_whole_eV": -0.26, "bader_charges_e": {"net_on_the_adsorbate's_atoms": -0.05, "at_its_closest_bonds_before_and_after": {"adsorbate C (which had bonds to 1 C and 2 H)": [-0.03, -0.12], "surface Cu": [-0.03, 0.14]}}, "dipole_of_the_free_adsorbate_debye": 0.0, "work_function_clean_and_covered_eV": [4.93, 4.27], "d_band_centre_of_the_clean_site_from_the_fermi_level_eV": {"Cu": -2.61}, "vibrations": {"about": "Harmonic and unscaled. The slab is fixed but for atoms bonded to the adsorbate (unless 6.5 or more times as heavy as their partner), so some modes are partly the slab's. The zero-point change is with all of it fixed. The adsorbed list has only modes with over 12% of their kinetic energy on the adsorbate. Modes against the surface are rough, and those under 100 cm⁻¹ aren't listed.", "free_per_cm": [3224, 3194, 3133, 3119, 1683, 1470, 1380, 1245, 1078, 973, 967, 831], "adsorbed_per_cm": [3201, 3174, 3100, 3094, 1531, 1435, 1263, 1223, 947, 909, 891, 821, 546, 334, 228, 110], "change_of_zero_point_energy_on_adsorption_eV": 0.03}, "structure": {"about": "In Å, from the slab's nearest atom, with z along the outward normal.", "cell_ang": [[10.07, 0.0, 0.0], [-5.035, 8.721, 0.0], [0.0, 0.0, 27.0]], "adsorbate": ["C -0.60 0.35 2.07", "C 0.59 -0.34 2.08", "H -0.62 1.43 2.21", "H -1.55 -0.17 2.21", "H 0.60 -1.41 2.23", "H 1.53 0.18 2.23"], "nearest_atoms_of_the_slab": ["Cu 0.00 0.00 0.00", "Cu -2.54 -0.01 -0.20", "Cu -1.26 2.20 -0.20", "Cu 2.54 0.00 -0.21", "Cu 1.27 -2.20 -0.20", "Cu 1.28 2.21 -0.22", "Cu -1.28 -2.21 -0.22", "Cu 0.00 4.37 -0.19", "Cu -3.78 -2.18 -0.19", "Cu 0.00 -4.37 -0.19", "Cu 3.78 2.18 -0.19"]}}, "as_the_other_functionals_relaxed_it": {"rev-vdW-DF2": {"lattice_longer_by_percent": 1.3, "bond_from_its_C_to_Cu_ang": 2.24}, "vdW-DF2": {"lattice_longer_by_percent": 5.4, "binding": "No atom of it is within bonding distance of the surface, and it has no ordinary hydrogen bond.", "distance_from_its_C_to_Cu_ang": 3.25}, "RPBE": {"lattice_longer_by_percent": 3.2, "bond_from_its_C_to_Cu_ang": 2.38}}, "orbital_levels_from_the_vacuum_eV": {"about": "An empty level within 1.2 eV of the vacuum is left out.", "r²SCAN+rVV10": {"free_adsorbate": {"highest_filled": -6.95}}}, "runs_below": "They are those on the slab with its adsorbate, and any that ran out of memory. The references' had like inputs, and are left out with their warnings. The first steps were stopped after six on purpose, which the DFT code can call a failure.", "run_times": ["relaxations with a learned potential, and not DFT (70 atoms): 11 s on one shared H100.", "search for poses with the learned potential PET-MAD-S 1.6.0 and D3 (70 atoms): 1,348 s on 16 vCPUs (AMD EPYC).", "r²SCAN+rVV10 first steps from several poses in the DFT code, 3 runs (70 atoms): 192 to 1,170 s each on 8 vCPUs (AMD EPYC).", "r²SCAN+rVV10 relaxation, 3 runs (70 atoms): 130 to 888 s each on 8 vCPUs (AMD EPYC).", "r²SCAN+rVV10 forces at displaced structures, for vibrations, in the DFT code (70 atoms): 2,909 s on 8 vCPUs (AMD EPYC).", "r²SCAN+rVV10 single point (70 atoms): 530 s on 16 vCPUs (AMD EPYC).", "rev-vdW-DF2 relaxation (70 atoms): 164 s on 8 vCPUs (AMD EPYC).", "rev-vdW-DF2 single point (70 atoms): 126 s on 16 vCPUs (AMD EPYC).", "vdW-DF2 relaxation (70 atoms): 540 s on 8 vCPUs (AMD EPYC).", "vdW-DF2 single point (70 atoms): 107 s on 16 vCPUs (AMD EPYC).", "RPBE relaxation (70 atoms): 379 s on 8 vCPUs (AMD EPYC).", "RPBE single point (70 atoms): 80 s on 16 vCPUs (AMD EPYC)."]}